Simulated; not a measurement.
{"formula": "Ag4Sn2Se5", "space_group": "R-3m", "property": "Mössbauer parameters", "of": {"nucleus": "119Sn"}, "method": {"name": "r²SCAN+rVV10", "program": "dft", "known_error": "In our tests its isomer shifts missed 27 measured ones by 0.12 mm/s on average, and its splittings were typically a quarter off, and too large for tin(II)."}, "notes": ["The parameters are for atoms at rest. Velocities are for the γ ray of 23.87 keV. The splitting has the sign of eQVzz, for the excited level's tabulated quadrupole moment Q of −132 mb (Stone, IAEA, INDC(NDS)-0833, 2021).", "The isomer shift is against CaSnO₃ or SnO₂, from the density at the nucleus by a straight line that is fitted to the measured shifts of 27 sites. How well it ranks similar crystals hasn't been tested.", "Spin–orbit coupling is left out, which can move the gradients at and beside Sn. In our tests it moved some heavy elements' by next to nothing, and Bi's in Bi₂Se₃ by over half."], "values": {"sites": {"Sn": {"isomer_shift_mm_per_s": 3.47, "quadrupole_splitting_mm_per_s": -0.05, "Vzz_1e21_V_per_m2": 0.66, "asymmetry": 0, "Vzz_axis": "along c"}}}, "structure": {"cell": {"a": 4.161, "c": 54.595}, "sites": [["Ag", "6c", 0, 0, 0.086], ["Ag", "6c", 0, 0, 0.1845], ["Sn", "6c", 0, 0, 0.3657], ["Se", "3a", 0, 0, 0], ["Se", "6c", 0, 0, 0.1324], ["Se", "6c", 0, 0, 0.2705]], "relaxed_in": "r²SCAN+rVV10", "starting_structure": "a calculated one from the Alexandria database"}, "ground_state": {"method": "r²SCAN+rVV10", "program": "dft", "energy_above_hull_meV_per_atom": 137, "magnetic_order": "none"}, "notes_on_the_results": {"notes": ["By Löwdin's projections, Sn's valence shell holds 1.82 s and 1.78 p electrons, of which the p orbital along the axis of Vzz holds 0.60 electrons, and the two across it 0.59 each on average. These counts move charge from anions to cations, so they compare only between sites with like neighbours, and to about 0.03 electron. In our tests an imbalance of under 0.2 electron followed the gradient poorly. In a few test crystals an s electron was worth about +3.6 mm/s of shift, and a p electron −0.4."]}, "run_times": {"this_property": ["r²SCAN+rVV10 single point with electric field gradients, 2 runs (11 atoms): 10 s (361 k-points) and 11 s (675 k-points) on 16 vCPUs (AMD EPYC).", "r²SCAN+rVV10 single point (11 atoms, 361 k-points): 16 s on 16 vCPUs (AMD EPYC).", "Together these used 9.9 vCPU-minutes."]}}